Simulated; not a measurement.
{"material": "Ta₂Si on c-BN(001)", "family": "contacts to nitride semiconductors", "design": {"semiconductor": "c-BN", "face": "(001)", "contact": "Ta2Si"}, "name": "Ta₂Si on c-BN(001)", "semiconductor": "c-BN", "semiconductor_face": "(001)", "contact": "Ta2Si", "contact_structure": "CuAl₂ type", "contact_space_group": "I4/mcm", "spin": "none, so any magnetic order is left out", "terminating_element": null, "segregated_element": null, "method": "Periodic cells of alternating semiconductor and contact, each with two interfaces and its own orientation of the contact, which takes the strain. The learned potential PET-MAD chose each cell's endings and arrangement. Our DFT code then relaxed all but the semiconductor's middle in r²SCAN (PAW, 480 eV). A barrier joins r²SCAN's Fermi level to the bulk's HSE06 band edges through the electrostatic potential in that middle, with spin–orbit coupling in the valence edge. It and the interface energy are means of the cell's two interfaces. The interface energy is against the bulk semiconductor and the strained contact, whose strain energy is the learned potential's, at the chemical potentials given, which are in the middle of any range that is left free, and against the pure element for any added atoms. That with no reservoir has each cell at the potentials that favour it least, of those that the two crystals allow. A relaxation has settled once its forces are under 0.12 eV/Å and the next step promises under 0.03 eV, or once they are under 0.35 eV/Å and two steps have gained under 0.03 eV.", "check_against_measurements": {"summary": "This method failed its comparison with measurements on such contacts. Against published electron barriers of 13 contacts on GaN and AlN, it was 1.16 eV off (root mean square), though studies of n-type and p-type layers differ by more than that among themselves. Within one study, the difference between two contacts was 1.00 eV off, which is worse than the 0.42 eV of predicting none. AlGaN₂, BN, most compounds and interface energies are unchecked. That comparison came before the search was made to favour stoichiometric faces, and a rerun of most of its cases was still worse than predicting none. The calculated gaps of GaN and AlN are 3.15 and 5.61 eV, against a measured 3.43 (Liu et al., MRS Proceedings) and 6.02 (Physical Review B 82, 075208, 2010). So these values are this method's, and aren't known to be a real contact's.", "properties": {}}, "notes": ["every interface is clean and at 0 K; the search lets the outer 3 to 4 Å of each crystal mix, which for a reactive metal can take up most or all of the contact, as that may be only 11 Å thick", "the search is short and can miss the lowest arrangement, and the barriers have no image lowering or band bending", "the k-mesh is shifted to leave out the zone's centre, so states at a band's very edge aren't sampled; a negative barrier means that the Fermi level lies in the band, and its size is rough", "VASP supplied the band edges' small steps from the k-mesh to the true extrema, and the spin–orbit shift", "in choosing the cells, any more or less N than a stoichiometric face has was priced at whichever end of the semiconductor's range of chemical potentials favours it least"], "electron_barrier_eV": 2.97, "hole_barrier_eV": 2.81, "hse06_band_gap_eV": 5.78, "interface_energy_J_per_m2": 4.47, "interface_energy_with_no_reservoir_J_per_m2": 4.58, "values_are": "means over the cells", "cells_without_a_result": 0, "barrier_standard_error_eV": 0.34, "barrier_standard_error_is": "from these cells' scatter", "chemical_potentials_against_the_elements_eV": {"B": -1.32, "N": -1.32, "Ta": -0.46, "Si": -0.92}, "cells": [{"contact_face": "(310)", "contact_strains_percent": [4.9, 1.1], "area_angstrom2": 52.2, "formula": "B73N74Si14Ta28", "electron_barrier_eV": 2.63, "hole_barrier_eV": 3.15, "interface_energy_J_per_m2": 4.31, "rough_electron_barriers_at_the_semiconductors_upper_and_lower_faces_from_the_field_in_its_middle_eV": [2.94, 2.32], "k_mesh": [6, 4, 1], "largest_force_eV_per_angstrom": 0.257, "relaxation_settled": true, "thickest_mixed_layer_angstrom": 0.0, "contact_atoms": 42, "contact_atoms_over_3.6_angstrom_from_the_semiconductors": 25, "structure_from_the_learned_potential": {"lattice_angstrom": [[-5.11, 0.0, 0.0], [-2.555, -10.22, 0.0], [-1.108, -3.995, 30.52]], "species": ["Ta", "Ta", "Si", "Si", "Ta", "Ta", "Ta", "Ta", "Si", "Si", "Ta", "Ta", "N", "N", "N", "N", "B", "B", "B", "B", "B", "B", "B", "B", "N", "N", "N", "N", "N", "N", "N", "N", "B", "B", "B", "B", "B", "B", "B", "B", "N", "N", "N", "N", "N", "N", "N", "N", "B", "B", "B", "B", "B", "B", "B", "B", "N", "N", "N", "N", "N", "N", "N", "N", "B", "B", "B", "B", "B", "B", "B", "B", "N", "N", "N", "N", "N", "N", "N", "N", "B", "B", "B", "B", "B", "B", "B", "B", "N", "N", "N", "N", "N", "N", "N", "N", "B", "B", "B", "B", "B", "B", "B", "B", "N", "N", "N", "N", "N", "N", "N", "N", "B", "B", "B", "B", "B", "B", "B", "B", "N", "N", "N", "N", "N", "N", "N", "N", "B", "B", "B", "B", "B", "B", "B", "B", "N", "N", "N", "N", "N", "N", "N", "N", "B", "B", "B", "B", "B", "B", "B", "B", "N", "N", "N", "N", "N", "N", "B", "Ta", "Si", "Si", "Ta", "Ta", "Ta", "Ta", "Ta", "Si", "Si", "Ta", "Ta", "Ta", "Ta", "Si", "Si", "Ta", "Ta", "Ta", "Ta", "Si", "Si", "Ta", "Ta", "Ta", "Ta", "Si", "Si", "Ta", "Ta"], "cartesian_positions_angstrom": [[-2.711, -2.24, -11.729], [-5.316, -9.021, -11.66], [-1.408, -4.595, -11.431], [-4.004, -4.65, -11.38], [-2.717, -7.016, -11.061], [-0.194, -0.192, -11.075], [-5.184, -2.761, -9.947], [-5.403, -6.329, -9.654], [-3.994, -8.621, -9.389], [-6.576, -8.698, -9.32], [-2.534, -0.95, -9.29], [-2.626, -4.143, -9.246], [-3.828, -2.582, -8.191], [-1.345, -2.516, -8.187], [-6.367, -5.266, -8.094], [-6.453, -10.018, -8.07], [-5.129, -2.547, -7.306], [-2.576, -2.562, -7.238], [-5.221, -10.166, -7.18], [-2.433, -5.165, -7.167], [-5.244, -5.133, -7.166], [-4.686, -7.651, -7.138], [-7.522, -10.186, -7.105], [-2.987, -7.683, -6.995], [-5.102, -3.831, -6.358], [-5.135, -1.263, -6.362], [-2.557, -6.415, -6.308], [-2.537, -3.853, -6.309], [-5.09, -8.926, -6.316], [-5.086, -6.388, -6.311], [-2.579, -1.262, -6.318], [-2.578, -8.941, -6.277], [-3.827, -3.84, -5.431], [-1.29, -1.271, -5.422], [-6.379, -6.412, -5.402], [-1.273, -3.827, -5.404], [-6.37, -8.922, -5.393], [-3.836, -1.278, -5.402], [-3.838, -6.37, -5.368], [-3.85, -8.958, -5.354], [-3.836, -2.559, -4.528], [-1.275, -2.548, -4.522], [-6.38, -5.113, -4.52], [-3.833, -5.104, -4.504], [-6.388, -10.218, -4.515], [-6.387, -7.667, -4.504], [-3.837, -7.662, -4.491], [-1.282, -0.011, -4.5], [-5.113, -10.228, -3.6], [-5.11, -7.661, -3.592], [-5.112, -5.105, -3.597], [-2.553, -10.219, -3.603], [-2.557, -7.666, -3.595], [-2.549, -5.104, -3.603], [-2.557, -2.555, -3.609], [-5.106, -2.557, -3.609], [-5.11, -8.942, -2.71], [-5.11, -6.387, -2.71], [-5.11, -3.832, -2.71], [-2.555, -8.942, -2.71], [-2.555, -6.387, -2.71], [-2.555, -3.832, -2.71], [-2.555, -1.278, -2.71], [-5.11, -1.278, -2.71], [-1.278, -1.278, -1.807], [-3.832, -8.942, -1.807], [-3.832, -6.387, -1.807], [-3.832, -1.278, -1.807], [-6.387, -8.942, -1.807], [-6.387, -6.387, -1.807], [-1.278, -3.832, -1.807], [-3.832, -3.832, -1.807], [-1.278, 0.0, -0.903], [-3.832, -7.665, -0.903], [-3.832, -5.11, -0.903], [-3.832, 0.0, -0.903], [-6.387, -7.665, -0.903], [-6.387, -5.11, -0.903], [-1.278, -2.555, -0.903], [-3.832, -2.555, -0.903], [-5.11, -2.555, 0.0], [0.0, 0.0, 0.0], [-2.555, -7.665, 0.0], [-2.555, -2.555, 0.0], [-2.555, 0.0, 0.0], [-5.11, -7.665, 0.0], [-5.11, -5.11, 0.0], [-2.555, -5.11, 0.0], [-5.11, -1.278, 0.903], [-2.555, -8.942, 0.903], [-2.555, -6.387, 0.903], [-2.555, -1.278, 0.903], [-5.11, -8.942, 0.903], [-5.11, -6.387, 0.903], [-5.11, -3.832, 0.903], [-2.555, -3.832, 0.903], [-3.832, -3.832, 1.807], [-3.832, -1.278, 1.807], [-6.387, -8.942, 1.807], [-1.278, -3.832, 1.807], [-1.278, -1.278, 1.807], [-3.832, -8.942, 1.807], [-3.832, -6.387, 1.807], [-6.387, -6.387, 1.807], [-3.832, -2.555, 2.71], [-3.832, 0.0, 2.71], [-6.387, -7.665, 2.71], [-1.278, -2.555, 2.71], [-1.278, 0.0, 2.71], [-3.832, -7.665, 2.71], [-3.832, -5.11, 2.71], [-6.387, -5.11, 2.71], [-2.556, -5.109, 3.594], [-2.552, -2.559, 3.597], [-2.555, 0.0, 3.605], [-5.108, -5.11, 3.596], [-5.111, -2.56, 3.596], [0.002, 0.005, 3.604], [-2.554, -7.67, 3.61], [-5.109, -7.672, 3.61], [-2.553, -3.836, 4.474], [-5.115, -3.835, 4.476], [-2.559, -1.266, 4.515], [-5.111, -1.264, 4.509], [-5.111, -6.398, 4.511], [-2.559, -6.396, 4.515], [-2.557, -8.951, 4.532], [-5.115, -8.954, 4.531], [-3.832, -3.837, 5.346], [-1.279, -3.836, 5.363], [-3.836, -1.3, 5.392], [-1.276, -1.312, 5.396], [-6.386, -6.361, 5.396], [-3.837, -6.351, 5.399], [-3.835, -8.956, 5.434], [-6.39, -8.954, 5.441], [-3.837, -2.578, 6.24], [-3.837, -5.063, 6.258], [-1.28, -2.579, 6.256], [-1.278, -5.084, 6.262], [-3.835, -7.702, 6.351], [-6.393, -7.691, 6.365], [-6.39, -10.218, 6.391], [-3.836, -10.212, 6.395], [-5.064, -2.608, 7.171], [-5.11, -7.531, 7.178], [-2.564, -7.535, 7.183], [-2.605, -2.602, 7.17], [-5.126, -5.034, 7.179], [-2.542, -5.035, 7.176], [-5.122, -0.205, 7.221], [-2.549, -0.202, 7.221], [-2.61, -6.306, 8.006], [-5.058, -6.306, 8.006], [-5.101, -1.374, 8.087], [-2.566, -1.369, 8.088], [-5.092, -3.824, 8.102], [-2.581, -3.822, 8.098], [-3.835, -6.299, 8.893], [-1.28, -2.612, 9.227], [-5.062, -8.843, 9.412], [-2.61, -8.844, 9.415], [-6.387, -6.556, 9.623], [-3.838, -0.914, 9.732], [-3.837, -4.145, 9.864], [-3.835, -7.031, 11.091], [-1.279, -0.067, 11.272], [-5.1, -2.485, 11.494], [-2.577, -2.484, 11.494], [-1.282, -4.828, 11.754], [-6.391, -8.484, 11.724], [-3.836, -0.753, 13.029], [-3.836, -4.24, 13.12], [-5.122, -6.624, 13.36], [-2.551, -6.625, 13.359], [-3.837, -8.982, 13.677], [-1.282, -2.211, 13.767], [-1.278, -4.854, 14.905], [-6.389, -8.3, 15.027], [-5.114, -0.456, 15.323], [-2.566, -0.457, 15.324], [-3.84, -2.818, 15.571], [-3.829, -6.287, 15.655], [-3.835, -8.922, 16.849], [-1.286, -2.135, 16.982], [-2.561, -4.506, 17.196], [-5.11, -4.512, 17.195], [-6.369, -6.904, 17.466], [-3.84, -0.177, 17.621]]}, "structure_relaxed_in_r2scan": {"lattice_angstrom": [[-5.11, 0.0, 0.0], [-2.555, -10.22, 0.0], [-1.117, -3.938, 30.457]], "species": ["Ta", "Ta", "Si", "Si", "Ta", "Ta", "Ta", "Ta", "Si", "Si", "Ta", "Ta", "N", "N", "N", "N", "B", "B", "B", "B", "B", "B", "B", "B", "N", "N", "N", "N", "N", "N", "N", "N", "B", "B", "B", "B", "B", "B", "B", "B", "N", "N", "N", "N", "N", "N", "N", "N", "B", "B", "B", "B", "B", "B", "B", "B", "N", "N", "N", "N", "N", "N", "N", "N", "B", "B", "B", "B", "B", "B", "B", "B", "N", "N", "N", "N", "N", "N", "N", "N", "B", "B", "B", "B", "B", "B", "B", "B", "N", "N", "N", "N", "N", "N", "N", "N", "B", "B", "B", "B", "B", "B", "B", "B", "N", "N", "N", "N", "N", "N", "N", "N", "B", "B", "B", "B", "B", "B", "B", "B", "N", "N", "N", "N", "N", "N", "N", "N", "B", "B", "B", "B", "B", "B", "B", "B", "N", "N", "N", "N", "N", "N", "N", "N", "B", "B", "B", "B", "B", "B", "B", "B", "N", "N", "N", "N", "N", "N", "B", "Ta", "Si", "Si", "Ta", "Ta", "Ta", "Ta", "Ta", "Si", "Si", "Ta", "Ta", "Ta", "Ta", "Si", "Si", "Ta", "Ta", "Ta", "Ta", "Si", "Si", "Ta", "Ta", "Ta", "Ta", "Si", "Si", "Ta", "Ta"], "cartesian_positions_angstrom": [[-2.707, -2.262, -11.756], [-5.307, -9.001, -11.616], [-1.395, -4.599, -11.428], [-4.005, -4.636, -11.375], [-2.716, -6.986, -11.055], [-0.177, -0.176, -11.078], [-5.204, -2.753, -9.934], [-5.374, -6.312, -9.633], [-3.98, -8.644, -9.372], [-6.59, -8.686, -9.3], [-2.565, -0.951, -9.34], [-2.616, -4.124, -9.266], [-3.825, -2.572, -8.192], [-1.338, -2.516, -8.178], [-6.379, -5.264, -8.079], [-6.455, -10.038, -8.062], [-5.122, -2.547, -7.311], [-2.574, -2.557, -7.256], [-5.197, -10.166, -7.184], [-2.47, -5.169, -7.175], [-5.201, -5.131, -7.198], [-4.714, -7.651, -7.204], [-7.533, -10.198, -7.118], [-2.983, -7.685, -7.028], [-5.099, -3.829, -6.37], [-5.132, -1.264, -6.356], [-2.564, -6.424, -6.316], [-2.543, -3.848, -6.308], [-5.09, -8.922, -6.317], [-5.076, -6.385, -6.321], [-2.582, -1.26, -6.314], [-2.579, -8.942, -6.292], [-3.829, -3.837, -5.442], [-1.295, -1.274, -5.431], [-6.372, -6.411, -5.432], [-1.271, -3.836, -5.43], [-6.372, -8.91, -5.412], [-3.837, -1.285, -5.411], [-3.845, -6.371, -5.386], [-3.855, -8.955, -5.374], [-3.84, -2.561, -4.521], [-1.277, -2.555, -4.528], [-6.38, -5.118, -4.524], [-3.828, -5.103, -4.508], [-6.39, -10.214, -4.523], [-6.387, -7.658, -4.51], [-3.836, -7.663, -4.494], [-1.284, -0.006, -4.504], [-5.116, -10.224, -3.606], [-5.109, -7.664, -3.601], [-5.109, -5.109, -3.612], [-2.555, -10.221, -3.61], [-2.558, -7.663, -3.602], [-2.549, -5.108, -3.612], [-2.556, -2.556, -3.617], [-5.115, -2.555, -3.617], [-5.11, -8.942, -2.71], [-5.11, -6.387, -2.71], [-5.11, -3.832, -2.71], [-2.555, -8.942, -2.71], [-2.555, -6.387, -2.71], [-2.555, -3.832, -2.71], [-2.555, -1.278, -2.71], [-5.11, -1.278, -2.71], [-1.278, -1.278, -1.807], [-3.832, -8.942, -1.807], [-3.832, -6.387, -1.807], [-3.832, -1.278, -1.807], [-6.387, -8.942, -1.807], [-6.387, -6.387, -1.807], [-1.278, -3.832, -1.807], [-3.832, -3.832, -1.807], [-1.278, 0.0, -0.903], [-3.832, -7.665, -0.903], [-3.832, -5.11, -0.903], [-3.832, 0.0, -0.903], [-6.387, -7.665, -0.903], [-6.387, -5.11, -0.903], [-1.278, -2.555, -0.903], [-3.832, -2.555, -0.903], [-5.11, -2.555, 0.0], [0.0, 0.0, 0.0], [-2.555, -7.665, 0.0], [-2.555, -2.555, 0.0], [-2.555, 0.0, 0.0], [-5.11, -7.665, 0.0], [-5.11, -5.11, 0.0], [-2.555, -5.11, 0.0], [-5.11, -1.278, 0.903], [-2.555, -8.942, 0.903], [-2.555, -6.387, 0.903], [-2.555, -1.278, 0.903], [-5.11, -8.942, 0.903], [-5.11, -6.387, 0.903], [-5.11, -3.832, 0.903], [-2.555, -3.832, 0.903], [-3.832, -3.832, 1.807], [-3.832, -1.278, 1.807], [-6.387, -8.942, 1.807], [-1.278, -3.832, 1.807], [-1.278, -1.278, 1.807], [-3.832, -8.942, 1.807], [-3.832, -6.387, 1.807], [-6.387, -6.387, 1.807], [-3.832, -2.555, 2.71], [-3.832, 0.0, 2.71], [-6.387, -7.665, 2.71], [-1.278, -2.555, 2.71], [-1.278, 0.0, 2.71], [-3.832, -7.665, 2.71], [-3.832, -5.11, 2.71], [-6.387, -5.11, 2.71], [-2.554, -5.11, 3.607], [-2.554, -2.562, 3.606], [-2.554, 0.005, 3.62], [-5.111, -5.111, 3.607], [-5.111, -2.561, 3.606], [-0.001, 0.007, 3.62], [-2.555, -7.664, 3.623], [-5.11, -7.665, 3.623], [-2.554, -3.834, 4.482], [-5.11, -3.834, 4.482], [-2.55, -1.27, 4.512], [-5.114, -1.268, 4.512], [-5.107, -6.393, 4.521], [-2.556, -6.392, 4.522], [-2.553, -8.945, 4.538], [-5.111, -8.946, 4.537], [-3.832, -3.832, 5.375], [-1.276, -3.831, 5.385], [-3.832, -1.286, 5.402], [-1.277, -1.308, 5.421], [-6.386, -6.367, 5.417], [-3.832, -6.366, 5.427], [-3.832, -8.951, 5.454], [-6.387, -8.952, 5.458], [-3.831, -2.562, 6.251], [-3.831, -5.069, 6.271], [-1.276, -2.574, 6.281], [-1.276, -5.081, 6.278], [-3.831, -7.703, 6.357], [-6.386, -7.682, 6.356], [-6.386, -10.222, 6.387], [-3.83, -10.206, 6.392], [-5.047, -2.599, 7.193], [-5.114, -7.564, 7.222], [-2.548, -7.565, 7.223], [-2.615, -2.599, 7.193], [-5.123, -5.039, 7.2], [-2.54, -5.039, 7.2], [-5.116, -0.178, 7.251], [-2.545, -0.177, 7.252], [-2.599, -6.312, 7.998], [-5.065, -6.312, 8.0], [-5.102, -1.362, 8.093], [-2.56, -1.362, 8.092], [-5.09, -3.824, 8.119], [-2.572, -3.824, 8.118], [-3.831, -6.276, 8.867], [-1.276, -2.616, 9.203], [-5.088, -8.847, 9.289], [-2.575, -8.846, 9.29], [-6.391, -6.522, 9.628], [-3.83, -0.881, 9.768], [-3.83, -4.164, 9.898], [-3.83, -7.028, 11.062], [-1.278, -0.009, 11.234], [-5.091, -2.434, 11.484], [-2.57, -2.435, 11.486], [-1.274, -4.74, 11.768], [-6.381, -8.452, 11.686], [-3.834, -0.71, 13.017], [-3.832, -4.211, 13.109], [-5.116, -6.59, 13.313], [-2.537, -6.588, 13.308], [-3.822, -8.932, 13.659], [-1.272, -2.148, 13.754], [-1.273, -4.835, 14.87], [-6.38, -8.278, 14.959], [-5.113, -0.4, 15.292], [-2.552, -0.405, 15.282], [-3.84, -2.73, 15.552], [-3.823, -6.204, 15.598], [-3.838, -8.884, 16.802], [-1.288, -2.095, 16.916], [-2.564, -4.438, 17.149], [-5.1, -4.444, 17.146], [-6.38, -6.826, 17.403], [-3.826, -0.1, 17.559]]}}, {"contact_face": "(101)", "contact_strains_percent": [4.8, 1.4], "area_angstrom2": 52.2, "formula": "B68N68Si14Ta28", "electron_barrier_eV": 3.31, "hole_barrier_eV": 2.47, "interface_energy_J_per_m2": 4.64, "rough_electron_barriers_at_the_semiconductors_upper_and_lower_faces_from_the_field_in_its_middle_eV": [2.85, 3.77], "k_mesh": [6, 4, 1], "largest_force_eV_per_angstrom": 0.221, "relaxation_settled": true, "thickest_mixed_layer_angstrom": 0.0, "contact_atoms": 42, "contact_atoms_over_3.6_angstrom_from_the_semiconductors": 24, "structure_from_the_learned_potential": {"lattice_angstrom": [[-5.11, 0.0, 0.0], [-2.555, -10.22, 0.0], [1.707, 4.087, 29.311]], "species": ["Ta", "Ta", "Si", "Si", "Ta", "Ta", "Ta", "Ta", "Si", "Ta", "Ta", "Si", "B", "B", "B", "B", "N", "N", "N", "N", "N", "N", "N", "N", "B", "B", "B", "B", "B", "B", "B", "B", "N", "N", "N", "N", "N", "N", "N", "N", "B", "B", "B", "B", "B", "B", "B", "B", "N", "N", "N", "N", "N", "N", "N", "N", "B", "B", "B", "B", "B", "B", "B", "B", "N", "N", "N", "N", "N", "N", "N", "N", "B", "B", "B", "B", "B", "B", "B", "B", "N", "N", "N", "N", "N", "N", "N", "N", "B", "B", "B", "B", "B", "B", "B", "B", "N", "N", "N", "N", "N", "N", "N", "N", "B", "B", "B", "B", "B", "B", "B", "B", "N", "N", "N", "N", "N", "N", "N", "N", "B", "B", "B", "B", "B", "B", "B", "B", "N", "N", "N", "N", "N", "N", "N", "N", "B", "B", "B", "B", "B", "B", "B", "B", "N", "N", "N", "N", "Ta", "Si", "Si", "Ta", "Ta", "Ta", "Ta", "Ta", "Si", "Si", "Ta", "Ta", "Ta", "Ta", "Si", "Si", "Ta", "Ta", "Ta", "Ta", "Si", "Si", "Ta", "Ta", "Ta", "Ta", "Si", "Si", "Ta", "Ta"], "cartesian_positions_angstrom": [[-5.824, -5.952, -10.789], [-4.424, -0.829, -10.666], [-3.264, -5.241, -10.44], [-1.895, -0.158, -10.215], [-1.988, -2.835, -10.059], [-3.112, -7.865, -9.845], [-4.671, -3.577, -8.969], [-5.636, -8.681, -8.651], [-4.643, -6.212, -8.523], [-2.16, -5.35, -8.137], [-0.276, -0.122, -8.086], [-2.698, -2.61, -7.567], [-2.5, -7.729, -7.223], [-5.197, -10.2, -7.12], [-4.938, -2.526, -7.045], [-5.203, -5.041, -7.005], [-2.615, -8.932, -6.365], [-2.52, -6.487, -6.366], [-2.57, -1.252, -6.344], [-2.502, -3.866, -6.335], [-5.186, -8.958, -6.332], [-5.124, -1.314, -6.267], [-5.073, -6.292, -6.237], [-5.076, -3.793, -6.228], [-3.884, -8.913, -5.466], [-6.424, -8.943, -5.437], [-3.804, -6.403, -5.431], [-6.365, -6.425, -5.421], [-3.763, -3.855, -5.388], [-1.288, -1.275, -5.393], [-1.289, -3.821, -5.381], [-3.843, -1.262, -5.381], [-3.849, -10.208, -4.525], [-3.843, -7.67, -4.522], [-6.392, -7.675, -4.516], [-6.407, -10.216, -4.508], [-1.277, -5.117, -4.507], [-3.797, -5.123, -4.503], [-3.808, -2.554, -4.499], [-1.288, -2.542, -4.488], [-5.118, -10.214, -3.61], [-5.113, -7.666, -3.622], [-5.101, -5.116, -3.611], [-2.566, -10.215, -3.61], [-2.558, -7.668, -3.623], [-2.54, -5.114, -3.6], [-2.554, -2.55, -3.58], [-5.103, -2.554, -3.591], [-5.11, -8.942, -2.71], [-5.11, -6.387, -2.71], [-5.11, -3.832, -2.71], [-2.555, -8.942, -2.71], [-2.555, -6.387, -2.71], [-2.555, -3.832, -2.71], [-2.555, -1.278, -2.71], [-5.11, -1.278, -2.71], [-1.278, -1.278, -1.807], [-3.832, -8.942, -1.807], [-3.832, -6.387, -1.807], [-3.832, -1.278, -1.807], [-6.387, -8.942, -1.807], [-6.387, -6.387, -1.807], [-1.278, -3.832, -1.807], [-3.832, -3.832, -1.807], [-1.278, 0.0, -0.903], [-3.832, -7.665, -0.903], [-3.832, -5.11, -0.903], [-3.832, 0.0, -0.903], [-6.387, -7.665, -0.903], [-6.387, -5.11, -0.903], [-1.278, -2.555, -0.903], [-3.832, -2.555, -0.903], [-5.11, -2.555, 0.0], [0.0, 0.0, 0.0], [-2.555, -7.665, 0.0], [-2.555, -2.555, 0.0], [-2.555, 0.0, 0.0], [-5.11, -7.665, 0.0], [-5.11, -5.11, 0.0], [-2.555, -5.11, 0.0], [-5.11, -1.278, 0.903], [-2.555, -8.942, 0.903], [-2.555, -6.387, 0.903], [-2.555, -1.278, 0.903], [-5.11, -8.942, 0.903], [-5.11, -6.387, 0.903], [-5.11, -3.832, 0.903], [-2.555, -3.832, 0.903], [-3.832, -3.832, 1.807], [-3.832, -1.278, 1.807], [-6.387, -8.942, 1.807], [-1.278, -3.832, 1.807], [-1.278, -1.278, 1.807], [-3.832, -8.942, 1.807], [-3.832, -6.387, 1.807], [-6.387, -6.387, 1.807], [-3.832, -2.555, 2.71], [-3.832, 0.0, 2.71], [-6.387, -7.665, 2.71], [-1.278, -2.555, 2.71], [-1.278, 0.0, 2.71], [-3.832, -7.665, 2.71], [-3.832, -5.11, 2.71], [-6.387, -5.11, 2.71], [-2.552, -5.106, 3.598], [-2.555, -2.568, 3.591], [-2.555, 0.003, 3.61], [-5.105, -5.11, 3.605], [-5.108, -2.55, 3.595], [-0.003, 0.008, 3.613], [-2.552, -7.654, 3.604], [-5.113, -7.653, 3.611], [-2.552, -3.836, 4.496], [-5.102, -3.828, 4.49], [-2.559, -1.297, 4.495], [-5.115, -1.279, 4.508], [-2.544, -6.389, 4.518], [-5.118, -8.918, 4.529], [-5.109, -6.387, 4.542], [-2.562, -8.915, 4.54], [-1.256, -3.835, 5.367], [-3.835, -3.837, 5.37], [-1.288, -1.301, 5.378], [-3.833, -1.304, 5.38], [-3.854, -8.909, 5.413], [-3.799, -6.377, 5.418], [-6.385, -8.914, 5.417], [-6.403, -6.37, 5.435], [-1.32, -0.01, 6.266], [-3.862, -0.011, 6.28], [-3.799, -5.111, 6.288], [-1.267, -2.582, 6.302], [-3.826, -2.567, 6.306], [-1.276, -5.089, 6.308], [-3.817, -7.614, 6.392], [-6.378, -7.607, 6.439], [-2.597, -0.015, 7.035], [-2.533, -2.877, 7.087], [-2.544, -4.814, 7.125], [-0.051, -0.06, 7.187], [-5.083, -5.147, 7.203], [-2.542, -7.844, 7.284], [-5.097, -2.614, 7.288], [-5.09, -7.237, 7.312], [-5.21, -1.302, 8.067], [-2.608, -9.098, 8.095], [-4.962, -3.916, 8.158], [-2.587, -0.047, 8.439], [-2.957, -3.665, 9.143], [-1.554, -1.372, 9.177], [-2.66, -6.228, 9.194], [-4.232, -8.516, 9.242], [-5.24, -5.632, 9.639], [-4.231, -0.255, 9.778], [-6.68, -7.886, 11.048], [-5.432, -2.947, 11.02], [-2.903, -2.106, 11.256], [-4.087, -7.215, 11.41], [-4.08, -10.03, 11.635], [-2.773, -4.891, 11.639], [-4.16, -0.46, 12.874], [-5.418, -5.539, 12.893], [-4.085, -3.178, 13.226], [-5.366, -8.278, 13.249], [-1.535, -2.448, 13.552], [-2.798, -7.531, 13.635], [-4.1, -10.04, 14.762], [-2.785, -4.921, 14.812], [-5.339, -4.196, 15.164], [-6.649, -9.3, 15.128], [-4.053, -1.794, 15.483], [-5.308, -6.917, 15.524], [-1.581, -2.508, 16.681], [-2.803, -7.536, 16.716], [-1.488, -5.186, 17.142], [-0.267, -0.076, 17.013], [-4.025, -4.502, 17.455], [-5.352, -9.582, 17.361]]}, "structure_relaxed_in_r2scan": {"lattice_angstrom": [[-5.11, 0.0, 0.0], [-2.555, -10.22, 0.0], [1.664, 4.065, 29.325]], "species": ["Ta", "Ta", "Si", "Si", "Ta", "Ta", "Ta", "Ta", "Si", "Ta", "Ta", "Si", "B", "B", "B", "B", "N", "N", "N", "N", "N", "N", "N", "N", "B", "B", "B", "B", "B", "B", "B", "B", "N", "N", "N", "N", "N", "N", "N", "N", "B", "B", "B", "B", "B", "B", "B", "B", "N", "N", "N", "N", "N", "N", "N", "N", "B", "B", "B", "B", "B", "B", "B", "B", "N", "N", "N", "N", "N", "N", "N", "N", "B", "B", "B", "B", "B", "B", "B", "B", "N", "N", "N", "N", "N", "N", "N", "N", "B", "B", "B", "B", "B", "B", "B", "B", "N", "N", "N", "N", "N", "N", "N", "N", "B", "B", "B", "B", "B", "B", "B", "B", "N", "N", "N", "N", "N", "N", "N", "N", "B", "B", "B", "B", "B", "B", "B", "B", "N", "N", "N", "N", "N", "N", "N", "N", "B", "B", "B", "B", "B", "B", "B", "B", "N", "N", "N", "N", "Ta", "Si", "Si", "Ta", "Ta", "Ta", "Ta", "Ta", "Si", "Si", "Ta", "Ta", "Ta", "Ta", "Si", "Si", "Ta", "Ta", "Ta", "Ta", "Si", "Si", "Ta", "Ta", "Ta", "Ta", "Si", "Si", "Ta", "Ta"], "cartesian_positions_angstrom": [[-5.836, -5.96, -10.778], [-4.426, -0.827, -10.66], [-3.283, -5.29, -10.421], [-1.892, -0.168, -10.223], [-1.992, -2.853, -10.092], [-3.17, -7.91, -9.866], [-4.654, -3.597, -8.984], [-5.69, -8.753, -8.673], [-4.725, -6.294, -8.436], [-2.206, -5.35, -8.106], [-0.332, -0.261, -8.077], [-2.704, -2.618, -7.559], [-2.543, -7.699, -7.191], [-5.238, -10.205, -7.119], [-4.946, -2.524, -7.049], [-5.17, -5.03, -7.018], [-2.635, -8.929, -6.403], [-2.525, -6.481, -6.345], [-2.565, -1.256, -6.353], [-2.508, -3.862, -6.325], [-5.203, -8.978, -6.347], [-5.102, -1.323, -6.257], [-5.066, -6.297, -6.277], [-5.084, -3.785, -6.236], [-3.892, -8.923, -5.485], [-6.436, -8.939, -5.465], [-3.818, -6.398, -5.434], [-6.358, -6.419, -5.44], [-3.764, -3.849, -5.389], [-1.276, -1.277, -5.402], [-1.294, -3.826, -5.392], [-3.842, -1.262, -5.381], [-3.851, -10.214, -4.53], [-3.847, -7.672, -4.528], [-6.396, -7.68, -4.525], [-6.41, -10.212, -4.515], [-1.276, -5.116, -4.513], [-3.798, -5.118, -4.504], [-3.808, -2.55, -4.496], [-1.285, -2.546, -4.494], [-5.12, -10.21, -3.618], [-5.116, -7.67, -3.625], [-5.103, -5.116, -3.618], [-2.568, -10.213, -3.618], [-2.562, -7.668, -3.626], [-2.542, -5.115, -3.607], [-2.551, -2.552, -3.595], [-5.106, -2.556, -3.604], [-5.11, -8.942, -2.71], [-5.11, -6.387, -2.71], [-5.11, -3.832, -2.71], [-2.555, -8.942, -2.71], [-2.555, -6.387, -2.71], [-2.555, -3.832, -2.71], [-2.555, -1.278, -2.71], [-5.11, -1.278, -2.71], [-1.278, -1.278, -1.807], [-3.832, -8.942, -1.807], [-3.832, -6.387, -1.807], [-3.832, -1.278, -1.807], [-6.387, -8.942, -1.807], [-6.387, -6.387, -1.807], [-1.278, -3.832, -1.807], [-3.832, -3.832, -1.807], [-1.278, 0.0, -0.903], [-3.832, -7.665, -0.903], [-3.832, -5.11, -0.903], [-3.832, 0.0, -0.903], [-6.387, -7.665, -0.903], [-6.387, -5.11, -0.903], [-1.278, -2.555, -0.903], [-3.832, -2.555, -0.903], [-5.11, -2.555, 0.0], [0.0, 0.0, 0.0], [-2.555, -7.665, 0.0], [-2.555, -2.555, 0.0], [-2.555, 0.0, 0.0], [-5.11, -7.665, 0.0], [-5.11, -5.11, 0.0], [-2.555, -5.11, 0.0], [-5.11, -1.278, 0.903], [-2.555, -8.942, 0.903], [-2.555, -6.387, 0.903], [-2.555, -1.278, 0.903], [-5.11, -8.942, 0.903], [-5.11, -6.387, 0.903], [-5.11, -3.832, 0.903], [-2.555, -3.832, 0.903], [-3.832, -3.832, 1.807], [-3.832, -1.278, 1.807], [-6.387, -8.942, 1.807], [-1.278, -3.832, 1.807], [-1.278, -1.278, 1.807], [-3.832, -8.942, 1.807], [-3.832, -6.387, 1.807], [-6.387, -6.387, 1.807], [-3.832, -2.555, 2.71], [-3.832, 0.0, 2.71], [-6.387, -7.665, 2.71], [-1.278, -2.555, 2.71], [-1.278, 0.0, 2.71], [-3.832, -7.665, 2.71], [-3.832, -5.11, 2.71], [-6.387, -5.11, 2.71], [-2.552, -5.115, 3.611], [-2.556, -2.563, 3.605], [-2.558, -0.004, 3.607], [-5.108, -5.12, 3.611], [-5.109, -2.557, 3.608], [-0.001, -0.005, 3.61], [-2.553, -7.657, 3.608], [-5.113, -7.663, 3.61], [-2.552, -3.842, 4.517], [-5.105, -3.84, 4.514], [-2.562, -1.292, 4.503], [-5.115, -1.287, 4.518], [-2.544, -6.385, 4.525], [-5.118, -8.934, 4.508], [-5.105, -6.392, 4.528], [-2.558, -8.931, 4.504], [-1.262, -3.838, 5.406], [-3.836, -3.834, 5.408], [-1.297, -1.29, 5.407], [-3.827, -1.276, 5.412], [-3.833, -8.945, 5.388], [-3.815, -6.4, 5.425], [-6.406, -8.943, 5.4], [-6.381, -6.391, 5.445], [-1.316, -0.0, 6.271], [-3.862, 0.017, 6.298], [-3.82, -5.139, 6.328], [-1.27, -2.582, 6.326], [-3.815, -2.55, 6.33], [-1.267, -5.111, 6.345], [-3.814, -7.66, 6.324], [-6.38, -7.658, 6.37], [-2.591, 0.18, 7.109], [-2.531, -2.803, 7.132], [-2.55, -4.96, 7.174], [-0.06, -0.034, 7.206], [-5.084, -5.03, 7.237], [-2.546, -7.795, 7.28], [-5.083, -2.583, 7.309], [-5.084, -7.736, 7.178], [-5.208, -1.285, 8.078], [-2.608, -9.06, 8.107], [-4.945, -3.878, 8.182], [-2.604, -0.219, 8.478], [-2.911, -3.712, 9.114], [-1.546, -1.432, 9.172], [-2.657, -6.279, 9.032], [-4.328, -8.636, 9.186], [-5.266, -5.63, 9.731], [-4.246, -0.335, 9.797], [-6.647, -7.947, 11.046], [-5.444, -2.956, 11.003], [-2.899, -2.175, 11.26], [-4.069, -7.298, 11.372], [-4.098, -10.082, 11.645], [-2.806, -4.968, 11.604], [-4.13, -0.527, 12.909], [-5.415, -5.613, 12.889], [-4.111, -3.242, 13.21], [-5.387, -8.322, 13.247], [-1.569, -2.534, 13.558], [-2.823, -7.611, 13.625], [-4.117, -10.07, 14.753], [-2.813, -4.954, 14.815], [-5.361, -4.261, 15.161], [-6.663, -9.356, 15.14], [-4.096, -1.863, 15.471], [-5.372, -6.968, 15.509], [-1.57, -2.569, 16.703], [-2.827, -7.598, 16.729], [-1.539, -5.247, 17.143], [-0.31, -0.144, 17.021], [-4.079, -4.568, 17.443], [-5.391, -9.66, 17.376]]}}], "notes_on_the_results": {"notes": ["the search could add or remove atoms at the chemical potentials given, as if from a reservoir, and the interface energy includes what that gained; had the two crystals been their only source, with pure elements left over, the same cells would give 4.58 J/m², or less if those elements reacted in turn"]}, "run_times": ["structure search with the learned potential PET-MAD, 2 runs (178 to 189 atoms): 929 to 1,000 s each on 16 vCPUs (AMD EPYC).", "r²SCAN relaxation in our DFT code, 2 runs (178 to 189 atoms): 532 to 936 s each on 16 vCPUs (Intel Xeon).", "r²SCAN single point in our DFT code (189 atoms): 770 s on 16 vCPUs (Intel Xeon).", "r²SCAN single point in our DFT code (178 atoms): 229 s on 16 vCPUs (Intel Xeon)."]}